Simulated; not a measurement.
{"formula": "Y4RuAl", "space_group": "C2/c", "property": "Mössbauer parameters", "of": {"nucleus": "99Ru"}, "method": {"name": "r²SCAN", "program": "dft", "known_error": "In our tests its isomer shifts missed 11 measured ones by 0.06 mm/s on average, of a range of 1.9."}, "notes": ["The parameters are for atoms at rest. Velocities are for the γ ray of 89.4 keV. The coupling is eQVzz, for the excited level's tabulated quadrupole moment Q of +231 mb (Stone, IAEA, INDC(NDS)-0833, 2021).", "The isomer shift is against Ru metal, from the density at the nucleus by a straight line that is fitted to the measured shifts of 11 sites. Four of those are complex ions, which we calculated in salts of our own choice. We haven't compared this nucleus's calculated couplings with measured ones.", "Where the asymmetry is near 1, the signs and Vzz's axis say little."], "values": {"sites": {"Ru": {"isomer_shift_mm_per_s": 0.19, "quadrupole_coupling_mm_per_s": 0.87, "Vzz_1e21_V_per_m2": 11.2, "asymmetry": 0.98}}}, "structure": {"cell": {"a": 8.573, "b": 12.676, "c": 6.21, "beta": 107.12}, "sites": [["Y", "8f", 0.1067, 0.1686, 0.0429], ["Y", "8f", 0.2095, 0.4214, 0.4048], ["Ru", "4e", 0, 0.0015, 0.25], ["Al", "4e", 0, 0.6249, 0.25]], "relaxed_in": "r²SCAN", "starting_structure": "a guess, made by putting other elements into a known structure and scaling its cell"}, "ground_state": {"method": "r²SCAN", "program": "dft", "energy_above_hull_meV_per_atom": 53, "magnetic_order": "none"}, "notes_on_the_results": {"notes": ["At Ru the asymmetry is so near 1 that the quadrupole coupling and Vzz have no sign.", "By Löwdin's projections, Ru's d orbitals hold 7.54 electrons, and dxy + dx²−y² − (dxz + dyz)/2 − dz² is −0.05, with z along the axis of Vzz. These counts move charge from anions to cations, so they compare only between sites with like neighbours, and to about 0.03 electron. A positive imbalance makes Vzz more positive, but uneven p orbitals, which aren't counted, often outweigh it."]}, "run_times": {"this_property": ["r²SCAN single point with electric field gradients, 2 runs (12 atoms): 10 s (288 k-points) and 21 s (640 k-points) on 16 vCPUs (AMD EPYC).", "r²SCAN single point (12 atoms, 288 k-points): 16 s on 16 vCPUs (AMD EPYC).", "Together these used 13 vCPU-minutes."]}}